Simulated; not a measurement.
{"formula": "NbP", "space_group": "I4_1md", "property": "dilute substitutional solute", "of": {"solute": "Si"}, "method": {"name": "r²SCAN supercell, relaxed in a fixed cell and corrected for its strain", "program": "dft", "known_error": "In pure non-magnetic metals, plain r²SCAN missed 22 measured heats of solution by 0.13 eV on average and up to 0.5, 32 changes of volume by 0.6 Å³ and up to 3.8, with transition metals' the worst, and 18 bindings with a vacancy by 0.07 eV and up to 0.2, and all three heats at saturation were 0.3 to 0.7 eV too high; no compound was checked."}, "notes": ["One atom of Si took the place of one of P or Nb in a supercell of 48 atoms that repeats every 9.4 Å, and the atoms were relaxed in the fixed cell. Each of two unlike sites was calculated.", "No site between the atoms was calculated. Each relaxation kept its starting symmetry, so a lower form with less would have been missed. Zero-point motion and the entropy of vibrations are left out."], "caution": "Some of these results are doubtful; see the notes after them.", "values": {"replaces": "P", "heat_of_solution_from_its_element_eV": 0.19, "chemical_potential_of_the_replaced_atom_for_that_heat_from_its_element_eV": -1.6, "heat_of_solution_at_saturation_eV": 0.87, "change_of_volume_Å3_per_solute_atom": 2.2}, "structure": {"cell": {"a": 3.34, "c": 11.449}, "sites": [["Nb", "4a", 0, 0, 0], ["P", "4a", 0, 0, 0.4171]], "relaxed_in": "r²SCAN", "starting_structure": "a calculated one from the Materials Project"}, "ground_state": {"method": "r²SCAN", "program": "dft", "energy_above_hull_meV_per_atom": 0, "magnetic_order": "none"}, "notes_on_the_results": {"notes": ["Its heat of solution on P is 0.19 eV, counted from Si (space group Fd-3m). That is for the growth of the host that favours the solute most, with a chemical potential, counted from the element at 0 K, of −1.60 eV for P, in equilibrium with solid Nb₅P₃ from the Materials Project. It would be 2.34 eV on Nb, in the growth that favours each. At saturation the heat on P is 0.87 eV, with chemical potentials, counted from the elements at 0 K, of −0.30 eV for Si and −1.22 eV for P, in equilibrium with solid NbSi₂ from the Materials Project and solid Nb₅Si₃ from the Materials Project. The higher that is, the less dissolves.", "Relaxing moves the nearest atoms: 6 Nb by 0.03 Å outwards on average. By the cell's stress and the host's bulk modulus, each atom of Si would swell the crystal by 2.2 Å³, or 14% of a mean atom's volume. No moment was put on the solute.", "Only the neutral solute was calculated. The host's bands only touch or overlap slightly, so the real crystal may have a gap, and a charged solute may then cost less.", "The remaining notes are on the crystal's structure and ground state.", "The ground state's bands, in r²SCAN, touch or overlap only slightly, and that functional can close a real gap."]}, "run_times": {"this_property": ["Choice of a supercell: 3 s on 16 vCPUs (AMD EPYC).", "r²SCAN single point, 7 runs: from 11 s (4 atoms, 2,304 k-points) to 1.9 min (48 atoms, 192 k-points) on 16 vCPUs, summing to 5.8 min.", "r²SCAN relaxation in a fixed cell, 4 runs (48 atoms, 3×3×3 k-mesh): from 28 s (4 steps) to 48 s (6 steps) on 16 vCPUs (AMD EPYC), summing to 2.4 min.", "Together these used 2.2 vCPU-hours.", "Its runs, timed or not, include those on the perfect crystal, but not any shared ones behind its elements' energies and its competing phases."]}}